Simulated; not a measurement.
{"formula": "Ba2YInTe5", "space_group": "Cmc2_1", "property": "band gap under pressure", "method": {"name": "r²SCAN+rVV10, from cells of slightly less and more volume with the shape and atoms relaxed, at 0 K", "program": "dft", "known_error": "In our tests of r²SCAN on nine mostly stiff crystals without moments, the gap's dE/d ln V was on average 1.0 eV from the measured one and its dE/dP 7 meV per GPa, though a soft crystal's error per GPa can be many times that."}, "notes": ["The slopes leave out spin–orbit coupling, which can change them.", "The remaining notes are on the crystal's structure and ground state.", "Without spin–orbit coupling, a narrow gap in r²SCAN+rVV10 of a compound of Sb, Te, Hg or Tl can be too wide as well as too narrow.", "With spin–orbit coupling a gap in r²SCAN+rVV10 is usually too narrow, so it needn't be nearer the real one than the gap without."], "caution": "Some of these results are doubtful; see the notes after them.", "values": {"gap_slope_with_pressure_meV_per_GPa": -29.2, "gap_slope_with_log_volume_eV": 0.94, "least_direct_gap_slope_with_log_volume_eV": 0.94, "hydrostatic_bulk_modulus_GPa": 32.2}, "structure": {"cell": {"a": 4.545, "b": 20.228, "c": 14.189}, "sites": [["Ba", "4a", 0, 0.1191, 0], ["Ba", "4a", 0, 0.1304, 0.3663], ["Y", "4a", 0, 0.2088, 0.6642], ["In", "4a", 0, 0.444, 0.249], ["Te", "4a", 0, 0.049, 0.6316], ["Te", "4a", 0, 0.2922, 0.0207], ["Te", "4a", 0, 0.3097, 0.3174], ["Te", "4a", 0, 0.3563, 0.681], ["Te", "4a", 0, 0.4956, 0.921]], "relaxed_in": "r²SCAN+rVV10", "starting_structure": "a measured one from the Crystallography Open Database"}, "ground_state": {"method": "r²SCAN+rVV10", "program": "dft", "energy_above_hull_meV_per_atom": 0, "band_gap_eV": 1.06, "band_gap_with_spin_orbit_eV": 0.82, "magnetic_order": "none"}, "notes_on_the_results": {"notes": ["With 2% less and more volume (steps of 0.02 in ln V), and the shape and atoms relaxed, the pressure changes by +0.68 and −0.61 GPa, which is a bulk modulus of 32.2 GPa. Each 1% of volume changes a by 0.21%, b by 0.46% and c by 0.33%.", "The r²SCAN+rVV10 gap changes by −19 meV when squeezed and by +19 meV when stretched, so dE/d ln V is 0.94 eV and dE/dP is −29.2 meV per GPa.", "The gap stays direct, so the least direct gap has nearly the same slope.", "A slope of under 1 eV in the volume is within the method's error, so even its sign is unsure."]}, "run_times": {"this_property": ["r²SCAN+rVV10 relaxation in a fixed cell, 6 runs (18 atoms, 81 k-points): from 31 s (1 step) to 86 s (6 steps) on 16 vCPUs (AMD EPYC), summing to 6.1 min.", "r²SCAN+rVV10 single point with band energies, 3 runs (18 atoms, 20 k-points, bands at 21 k-points): 19 to 27 s each on 16 vCPUs (AMD EPYC), summing to 68 s.", "Together these used 1.9 vCPU-hours."]}}